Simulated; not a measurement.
{"formula": "Mg2NiIr5B2", "space_group": "P4/mbm", "property": "barrier to an atom's migration", "of": {"atom": "B", "mechanism": "vacancy", "path": "the easiest that leads in all three directions"}, "method": {"name": "r²SCAN in a supercell, on paths from nudged elastic bands in the learned potential PET-OMat", "program": "The DFT code, with UPET 0.3.1 and ASE 3.30 for the paths", "known_error": ""}, "notes": ["The barrier is the least energy, above the lowest form of one isolated vacancy, at which the hops that were found join into one network in three directions. The energy to make the vacancy, its binding to other defects, and zero-point motion are left out.", "The supercell has 120 atoms and repeats every 8.7 Å, with the crystal's lattice held. The vacancy is neutral, since the crystal is a metal.", "The potential's own figures and the size corrections come from structures that the learned potential PET-OMat relaxed and DFT didn't. The potential was trained on PBE.", "Each energy has its own size correction, for the strain between the defect and its periodic copies, which the potential finds in a cell of 240 atoms.", "The search follows a limited number of forms and hops, and can miss a lower path.", "Fixed settings of the search for hops, unless a run says otherwise: BFGS relaxes the defect's forms to 0.015 eV/Å or for 150 steps, whichever comes first. Each hop is first relaxed halfway along, in up to 5 of the roomiest ways past the atoms in between. Only hops that may bear on a barrier, and a few more, get a band, by one of those ways. Another way gets one only if its middle lies below that band's top, so a lower way can be missed. A band starts with 5 to 9 images between its ends, and has springs of 1 eV/Å² and the improved tangent. FIRE moves it to 0.3 eV/Å or for 25 steps, and then, with its top image climbing and looser limits for the others, to 0.04 eV/Å or for 80 steps. A band that passes a resting place is split there. A top image that hasn't settled is then moved on its own, by BFGS. A hop is given up if its ends relax to other places, if over 0.12 eV/Å is left on its top image, or if an atom jumps over 2.2 Å between images. In a larger cell BFGS relaxes each form and saddle to 0.01 eV/Å or for 110 steps, with a saddle kept from moving along its unstable mode, or along its band if none is found. It counts as lost there if its fastest atom's distance to one of its 4 nearest neighbours changes by over 0.3 Å. Any band still running 120 minutes into the search is stopped, and so is any relaxation at 180 minutes.", "Fixed settings of the denser bands in PET-OMat: up to 12 hops that still have no saddle, and may decide the easiest path or the barrier that was asked for, get such bands from two starts, and keep the lower. Those have 7 to 35 images between their ends, whatever number the run has set, and springs of 5 eV/Å². FIRE moves them whole for up to 250 steps, and only then do their top images climb, by BFGS. They are given up 220 minutes into the search, and in this potential the search's other two limits on time are 180 minutes longer than usual.", "Fixed settings of DFT's correction of a hop: it takes up to 10 quasi-Newton steps, which start from the potential's force constants and move no atom over 0.2 Å. They end once the next is predicted to change the energy by under 0.02 eV, or 0.06 after the last that is allowed, and that change is added. A saddle whose first forces reach 0.15 eV/Å (rms) is also tested by a step off it, if any step is left.", "The values leave out spin–orbit coupling.", "The remaining notes are on the crystal's structure and ground state.", "r²SCAN can give a metal moments that are too large, or that the real one lacks, and can choose the wrong order."], "caution": "The crystal's structure or ground state is in some doubt; see the notes after the results.", "values": {"barrier_in_all_three_directions_eV": 2.98, "hops_calculated_in_DFT": [{"between": "two B sites", "length_Å": 2.9, "direction": "along c", "saddle_above_the_lowest_form_eV": 2.43}, {"between": "two B sites", "length_Å": 5.2, "direction": "along ⟨210⟩", "saddle_above_the_lowest_form_eV": 2.98}, {"between": "two B sites", "length_Å": 5.95, "saddle_above_the_lowest_form_eV": 3.02}], "neighbours_of_the_moving_atom": {"at_the_limiting_saddle": "2 Ir at 1.91 to 1.94 Å and 1 Mg at 2.15 Å", "nearest_other_atom_there": "Ni at 2.41 Å", "nearest_Ir_there_had_they_not_moved": "1.58 to 1.74 Å", "nearest_Ir_when_it_is_on_its_lattice_site": "6 at 2.15 to 2.22 Å"}, "size_correction_in_the_barrier_eV": 0.0, "by_the_learned_potential_alone": {"barrier_in_all_three_directions_eV": 3.05, "energies_along_the_limiting_hop_without_size_correction_eV": [0.01, 0.4, 1.45, 2.11, 1.45, 1.18, 1.76, 3.05, 2.07, 0.64, 0.0], "limiting_hop_bows_by_Å": 0.9}}, "structure": {"cell": {"a": 9.326, "c": 2.904}, "sites": [["Mg", "4g", 0.1765, 0.6765, 0], ["Ni", "2a", 0, 0, 0], ["Ir", "2c", 0, 0.5, 0.5], ["Ir", "8j", 0.071, 0.2128, 0.5], ["B", "4g", 0.3729, 0.8729, 0]], "relaxed_in": "r²SCAN", "starting_structure": "a calculated one from the Materials Project"}, "ground_state": {"method": "r²SCAN", "program": "dft", "energy_above_hull_meV_per_atom": 0, "magnetic_order": "antiferromagnetic", "kind_of_order_is_decided_in_this_method": false}, "notes_on_the_results": {"notes": ["In the potential, and before any correction for the cell's size, the limiting hop has a resting place on the way, 1.87 eV below the saddle.", "The supercell's net moment is 0.5 μB with the vacancy at rest, and 0.5 at the saddle. Each was started from one pattern of spins, and other states of the spins or orbitals, which weren't searched, could shift the barrier.", "On the potential's vacancy and saddle, r²SCAN found forces of 0.08 eV/Å (rms). Relaxing them in r²SCAN moved atoms by up to 0.06 Å. That took 1 step for the vacancy and 1 step for the saddle.", "Of 5 candidate hops, the potential has a finished band for 4. With no correction for the cell's size, it has the limiting hop's top at 3.05 eV. The lowest hop that this calculation left to the potential is one of 4.44 Å, with its top at 4.58 eV by a path that bows 2.2 Å. Those with no finished band include one of 3.35 Å along ⟨110⟩, whose roughly relaxed middle lies at 4.51 eV.", "The easiest path, which crosses the crystal along c, takes 2.43 eV, by a calculation that rests partly on structures which only the potential relaxed.", "The potential's own barrier is rough, as any over 3 eV is, since a potential learns few cells that are so squeezed. PET-OMat takes no spins as input, and learned mostly from parallel ones.", "In the supercell the potential has 2.63 eV for the saddle that limits its own easiest path, and on the same structures, with no atom moved, a second potential, MACE-MPA-0, has 2.42 eV.", "The remaining notes are on the crystal's structure and ground state.", "The magnetic order is undecided, since the lowest states are too close to rank with confidence."]}, "run_times": {"this_property": ["The learned potential PET-OMat, relaxations and nudged elastic bands for a vacancy's hops, then single points of the smaller cell in MACE-MPA-0 (119 atoms, at least 4 paths, minima and saddles relaxed again with 239 atoms): 72 min on 16 vCPUs (AMD EPYC).", "The learned potential PET-OMat, finite-difference Hessian to precondition DFT's steps, 4 runs (119 atoms): 91 s to 1.9 min each on 4 vCPUs (AMD EPYC), summing to 6.6 min.", "r²SCAN single point, 4 runs (119 atoms, 54 k-points, spin-polarised): 7.7 to 13 min each on 16 vCPUs (AMD EPYC), summing to 41 min.", "r²SCAN single point, 4 runs (119 atoms, 54 k-points, spin-polarised): 8.4 to 12 min each on 32 vCPUs (AMD EPYC), summing to 40 min.", "Together these used 52 vCPU-hours."]}}